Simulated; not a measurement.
{"formula": "Sr4SbAsO", "space_group": "I4mm", "property": "point defect", "of": {"defect": "Sb vacancy"}, "method": {"name": "DD-RSH-CAM supercell at one k-point, with the atoms held where r²SCAN+rVV10 left them after a search in PBEsol, and corrected for its size", "program": "VASP 6.6.1, with our DFT code for the band gap and the permittivities, and pydefect 0.10.1 for the correction", "known_error": "Seven anion vacancies' levels were 0.2 eV from measured ones on average."}, "notes": ["Charges from +3 to −1 were calculated, in a supercell of 56 atoms whose images lie 9.7 Å apart. There, at one mean-value k-point, away from Γ, VASP relaxed nine defect structures with PBEsol, and then, with r²SCAN+rVV10, the best at each charge that the defect held. A relaxation stops, often at its first step in the second functional, once it is predicted to gain under 4 meV more in the first or 8 meV in the second, and that gain is counted. One that runs out of steps may have up to 50 meV left. The size correction (after Kumagai and Oba) uses a static permittivity of 14 to 21 by axis.", "The remaining notes are on the crystal's structure and ground state.", "The gap in r²SCAN+rVV10 is typically 20 to 30% too narrow, by our tests.", "With spin–orbit coupling a gap in r²SCAN+rVV10 is usually too narrow, so it needn't be nearer the real one than the gap without."], "caution": "Some of these results are doubtful; see the notes after them.", "structure": {"cell": {"a": 4.871, "c": 17.063}, "sites": [["Sr", "2a", 0, 0, 0], ["Sr", "2a", 0, 0, 0.3498], ["Sr", "4b", 0, 0.5, 0.1608], ["Sb", "2a", 0, 0, 0.8039], ["As", "2a", 0, 0, 0.5317], ["O", "2a", 0, 0, 0.1465]], "relaxed_in": "r²SCAN+rVV10", "starting_structure": "a calculated one, made by putting other elements into a structure from the Materials Project or the Crystallography Open Database and relaxing it with the learned potential PET-OMat"}, "values": {"host_band_gap_eV": 1.95, "stable_charges": [3, 2, 1, 0], "transition_levels": [{"charges": "+3/+2", "above_valence_band_eV": 0.02, "below_conduction_band_eV": 1.93}, {"charges": "+2/+1", "above_valence_band_eV": 0.81, "below_conduction_band_eV": 1.14}, {"charges": "+1/0", "above_valence_band_eV": 1.94, "below_conduction_band_eV": 0.01, "kind": "shallow donor"}]}, "ground_state": {"method": "r²SCAN+rVV10", "program": "our DFT code", "energy_above_hull_meV_per_atom": 0, "magnetic_order": "none"}, "notes_on_the_results": {"notes": ["VASP then ran DD-RSH-CAM on five of the defect's structures and on the perfect cell, with the atoms held. Those are the states that were stable in r²SCAN or might become so, and the hybrid hasn't tested any other charge. The valence-band top is the perfect cell's highest level, moved by r²SCAN's step from its k-point to the true top, and the gap of 2.0 eV is DD-RSH-CAM's by our DFT code. These values leave out spin–orbit coupling, which narrows the ground state's gap by 0.13 eV. DD-RSH-CAM's share of exact exchange falls from 100% at short range to 14% at long range, which is the inverse of the crystal's electronic permittivity, and is half way between at 0.4 Å.", "As the Fermi level rises through the gap, the defect's charge goes from +3 to +2, then +1, then 0. (+3/+2) lies 0.02 eV above the valence-band top and 1.93 eV below the conduction-band bottom. (+2/+1) lies 0.81 eV above the valence-band top and 1.14 eV below the conduction-band bottom. (+1/0) is shallow: no deeper state of its electron was found, and a hydrogen-like model with a calculated band mass of 0.28 free-electron masses binds it by roughly 0.011 eV. No negative state was found to be stable in the gap (though the crossing (+1/−1) lies only 0.40 eV inside the conduction band).", "Counting from the valence-band top, the study from r²SCAN+rVV10's energies, in HSE06's gap of 1.7 eV, has (+2/+1) at 0.59 eV; (+1/0) shallow, about 0.011 eV from the conduction-band bottom by a hydrogen-like model. That puts (+2/+1) 1.15 eV below HSE06's conduction-band bottom.", "At a charge of +3, its 9 nearest Sr (at first 3.35 to 3.53 Å away) move about 0.2 Å outwards. At a charge of +2, with one unpaired electron, its 9 nearest Sr (at first 3.35 to 3.53 Å away) move about 0.1 Å outwards. At a charge of +1, its 9 nearest Sr (at first 3.35 to 3.53 Å away) move about 0.05 Å outwards.", "That near the valence-band top, and at so high a charge, (+3/+2) may not lie in the gap at all, given the error of the correction for the cell's size. No search was made for a distortion that traps its electron on the host's atoms, and one so light is taken to stay free.", "A shallow level's depth isn't the hybrid's own, since the model takes its mass and permittivity from the study in r²SCAN. In our tests on nine oxides of Zn, Cd or main-group metals, DD-RSH-CAM's gap was always wider than the measured one, by 0.7 eV on average. So this gap may be too wide, and levels may lie nearer one edge or both than is given."]}, "run_times": {"this_property": ["Our DFT code, r²SCAN DFPT permittivity and Born charges with their ground state (7 atoms, 72 k-points, 486-point k-mesh for the density and further k-points of its own for the field's response): 2.5 min on 4 vCPUs (AMD EPYC).", "Our DFT code, RPA@r²SCAN dielectric matrix at one q-point with its ground state (7 atoms, 9 k-points, 844 empty bands, 150 eV screening cutoff): 44 s on 16 vCPUs (Intel Xeon).", "Our DFT code, DD-RSH-CAM single point (7 atoms, 72 k-points): 34 s on 16 vCPUs (Intel Xeon).", "Our DFT code, r²SCAN single point, 2 runs (7 atoms): 9 s (75 k-points) and 14 s (243 k-points) on 4 vCPUs (AMD EPYC).", "Our DFT code, r²SCAN single point with band energies, 6 runs (7 atoms, 75 k-points): from 7 s (bands at 6 k-points) to 19 s (bands at 50 k-points) on 4 vCPUs (AMD EPYC), summing to 62 s.", "Our DFT code, HSE06 single point (7 atoms, 72 k-points): 33 s on 16 vCPUs (AMD EPYC).", "Our DFT code, r²SCAN single point with band energies (7 atoms, 147 k-points, bands at 4 k-points): 13 s on 4 vCPUs (Intel Xeon).", "Our DFT code, r²SCAN DFPT Γ-point phonons, permittivity and Born charges with their ground state (7 atoms, 72 k-points, 576-point k-mesh for the density and further k-points of its own for the field's response): 1.9 min on 16 vCPUs (Intel Xeon).", "pydefect, finite-size charge corrections, 15 runs: 2 to 3 s each on 4 vCPUs, summing to 35 s.", "Its runs, timed or not, include those on the perfect crystal, and the semilocal search for the defect's structures."]}}